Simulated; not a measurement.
{"formula": "Mg8Pd", "space_group": "I4/mmm", "property": "Bader charges", "method": {"name": "r²SCAN, with Bader's analysis of the density", "program": "our DFT code", "known_error": "In our tests on over 100 crystals, our DFT code's and VASP's mean charges of an element differed by 0.01 e in the median, and by about 0.3 e at most, in perchlorates, where our DFT code's match a calculation with all the electrons."}, "notes": ["A Bader charge is not an oxidation state: in a salt it's usually smaller, and in an alloy it also counts how the atoms share the space.", "Our own script averages the atoms' charges, and gives any maximum of the density on a bond between two like atoms of a non-metal or metalloid to those atoms.", "Electrons between the atoms, as in an electride, count as an atom's unless the density has a maximum there."], "caution": "Some of these results are doubtful; see the notes after them.", "structure": {"cell": {"a": 10.309, "c": 3.485}, "sites": [["Mg", "8h", 0.3483, 0.3483, 0], ["Mg", "8i", 0.3328, 0, 0], ["Pd", "2a", 0, 0, 0]], "relaxed_in": "r²SCAN", "starting_structure": "a calculated one from the Alexandria database"}, "values": {"mean_charges_e": {"Mg": null, "Pd": -4.57}, "mean_basin_volumes_Å3": {"Mg": 14.9, "Pd": 55.9}, "electrons_outside_the_atoms_per_formula_unit": null}, "ground_state": {"method": "r²SCAN", "program": "our DFT code", "energy_above_hull_meV_per_atom": 47, "magnetic_order": "none"}, "notes_on_the_results": {"notes": ["The density has maxima away from the nuclei, whose 1.01 electrons per formula unit belong to no atom.", "Some are so faint that a small change of the density could remove them. Mg has +0.70 e with them and about +0.57 without, so its charge is not settled.", "The basins leave out 5% of the cell, where the density is under 0.001 electrons per bohr³ or belongs to no atom.", "The remaining notes are on the crystal's structure and ground state.", "The crystal's relaxation moved far from the starting structure."]}, "run_times": {"this_property": ["Our DFT code, r²SCAN single point with Bader charges (9 atoms, 648 k-points): 66 s on 4 vCPUs (AMD EPYC)."]}}